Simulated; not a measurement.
{"formula": "CrPd6Ag", "space_group": "P4/mmm", "property": "magnetocrystalline anisotropy and orbital moments", "method": {"name": "r²SCAN with spin–orbit coupling, in the projected form, by second variation, summed by tetrahedra", "program": "dft", "known_error": "On 20 ferromagnetic metals in our tests, given their measured structures and orders, it had the measured easy direction for 16 and the anisotropy constant within a factor of two for 10, but another order can reverse its sign. r²SCAN has no unique form for spins that can tilt. On 60 random magnets with small cells, in the DFT code but with smearing, older PAW data and coarser k-meshes, the spin–orbit part in its multicollinear form, which we trust less, differed from the projected form's by a median of 21%, and had the other sign for 6. In the projected form, second variation came within 10% of self-consistent runs for 56 of the 58 of those that had both."}, "notes": ["In the calculated order, spins are opposed in all of the Cr–Cr pairs at 3.93 Å and in none at 5.55 Å. The real crystal's pattern can be another.", "The anisotropy is for 0 K, and includes the dipolar energy. We haven't tested the orbital moments against measurements.", "The remaining notes are on the crystal's structure and ground state.", "r²SCAN puts the magnetic metals Cr, Fe and Co too low in energy beside many of their compounds, so one that has been made can seem unstable, most of all where that element is among its competing phases.", "r²SCAN can give a metal moments that are too large, or that the real one lacks, and can choose the wrong order."], "values": {"anisotropy_constant_MJ_per_m3": -0.55, "anisotropy_energy_meV_per_magnetic_atom": -0.41, "easy_plane_at_right_angles_to": "c", "direction_is_clear_of_the_k_point_error": true, "orbital_moments_μB": {"spins along c": {"Cr": 0.016}, "spins along a": {"Cr": 0.024}}}, "structure": {"cell": {"a": 3.927, "c": 7.821}, "sites": [["Cr", "1a", 0, 0, 0], ["Pd", "1c", 0.5, 0.5, 0], ["Pd", "1d", 0.5, 0.5, 0.5], ["Pd", "4i", 0, 0.5, 0.2417], ["Ag", "1b", 0, 0, 0.5]], "relaxed_in": "r²SCAN", "starting_structure": "a calculated one from the Alexandria database"}, "ground_state": {"method": "r²SCAN", "program": "dft", "energy_above_hull_meV_per_atom": 5, "magnetic_order": "antiferromagnetic"}, "notes_on_the_results": {"notes": ["Spin–orbit coupling is added to the collinear state by second variation. In r²SCAN the spin moments within atomic spheres are Cr ±3.28 μB.", "The spins lie in the plane at right angles to c. Along c they cost 0.41 meV per magnetic atom more, so K = −0.55 MJ/m³, to within about 0.04 from the k-points and how they are summed.", "In meV per magnetic atom, the energy along a less that along c is made of −0.399 from spin–orbit coupling in second variation with smearing, −0.033 from removing the smearing and +0.019 from the dipolar fields between the atoms (without a sample's shape). Half the change in each element's spin–orbit energy is Cr +0.055, Pd −0.407, Ag −0.076. That splits what two elements cause together equally between them, and would add up to the first part if second order were exact.", "Orbital moments are means over a site's atoms, projected on orthogonalised (Löwdin) atomic orbitals, in second variation, and positive where parallel to the atom's spin.", "The dipolar part is summed over the spin density of the run without spin–orbit coupling. It leaves out each atom's field on itself, taking an atom to be all the points that lie nearest to it.", "In its projected form, r²SCAN sees the spin density only along the direction that is being tested, so a tilt of the spins away from that direction has no exchange field.", "The finest k-mesh has 1,176 points. The directions' energies are summed on it by tetrahedra, which have no smearing but converge more slowly with the k-mesh. The density, the spin and orbital moments and the elements' shares have a Gaussian smearing of 0.1 eV. The PAW data and the cutoff, of 528 eV, are the defaults of the DFT code."]}, "run_times": {"this_property": ["r²SCAN single point (16 atoms, 147 k-points, spin-polarised): 36 s on 4 vCPUs (Intel Xeon).", "NumPy and SciPy, dipolar sum over the spin density: 13 s on 4 vCPUs (Intel Xeon).", "r²SCAN single point with force-theorem magnetic anisotropy, continued from the converged state (16 atoms, 147 k-points, 1,176-point k-mesh for the non-self-consistent bands, spin-polarised): 4.8 min on 4 vCPUs (Intel Xeon).", "Together these used 23 vCPU-minutes."]}}